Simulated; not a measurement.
{"formula": "Ca2HfO4", "space_group": "Pbam", "property": "phonon spectrum", "method": {"name": "harmonic phonons by finite displacements in r²SCAN", "program": "The DFT code for the forces and phonopy 4.13 for the interpolation, with our own scripts for the force constants and sums", "known_error": "In our tests of r²SCAN on insulators without moments, the highest optical frequency at Γ, without any longitudinal shift, was typically 1.3% from the measured one (91 crystals) and the entropy at 298 K 1.2% (62), with nine in ten within about 6 and 4%, but one soft polar mode was 30% too low."}, "notes": ["The force constants are from frozen waves at 9 distinct wavevectors, on a superlattice that is at least 13 Å across.", "The LO–TO splitting is from Born charges and ε∞ found by perturbation theory with r²SCAN.", "The sums over the modes are given whether or not the crystal survives to each temperature, and leave out anharmonicity and thermal expansion.", "An instability between the calculated wavevectors could be missed, as could a weak one to a uniform strain.", "The Debye temperature is that of a Debye spectrum with the same mean frequency, and can lie far from the usual one, which rests on the sound waves.", "The dispersion's lines are in the reciprocal axes of the conventional cell, and run from Γ up to the wave that doubles the primitive cell. A point with * is interpolated, which is least sure for the lowest branches, and can make a real mode imaginary. At ζ = 0 the longitudinal modes have their shift for that direction.", "Wavevectors q are in the reciprocal axes of the conventional cell.", "The values leave out spin–orbit coupling.", "The remaining notes are on the crystal's structure and ground state.", "The gap in r²SCAN is typically 20 to 30% too narrow, by our tests."], "caution": "The crystal's structure or ground state is in some doubt; see the notes after the results.", "structure": {"cell": {"a": 5.709, "b": 9.847, "c": 3.263}, "sites": [["Ca", "4g", 0.0668, 0.3195, 0], ["Hf", "2b", 0, 0, 0.5], ["O", "4g", 0.2278, 0.0444, 0], ["O", "4h", 0.1378, 0.8065, 0.5]], "relaxed_in": "r²SCAN", "starting_structure": "a calculated one from the Materials Project"}, "values": {"has_imaginary_modes": false, "highest_frequency_cm-1": 665, "optical_frequencies_at_gamma_cm-1": [77, 90, 120, 126, 146, 147, 159, 186, 187, 205, 207, 233, 235, 271, 279, 282, 284, 291, 325, 339, 350, 360, 367, 371, 382, 387, 387, 391, 423, 426, 427, 464, 487, 502, 514, 574, 583, 643, 665], "frequencies_at_zone_boundary_cm-1": {"q = (0, 1/2, 0)": [58, 58, 59, 59, 87, 87, 134, 134, 172, 172, 183, 183, 187, 187, 248, 248, 280, 280, 285, 285, 327, 327, 354, 354, 364, 364, 370, 370, 384, 384, 425, 425, 444, 444, 477, 477, 540, 540, 615, 615, 660, 660], "q = (1/2, 0, 0)": [66, 66, 84, 84, 107, 107, 154, 154, 164, 164, 168, 168, 178, 178, 256, 256, 271, 271, 274, 274, 306, 306, 345, 345, 373, 373, 380, 380, 407, 407, 428, 428, 428, 428, 466, 466, 568, 568, 593, 593, 657, 657], "q = (1/2, 1/2, 0)": [66, 66, 90, 90, 113, 113, 130, 130, 154, 154, 167, 167, 202, 202, 265, 265, 270, 270, 270, 270, 298, 298, 337, 337, 374, 374, 380, 380, 409, 409, 428, 428, 442, 442, 452, 452, 569, 569, 594, 594, 657, 657], "q = (1/2, 1/2, 1/2)": [90, 90, 142, 142, 149, 149, 188, 188, 195, 195, 241, 241, 268, 268, 273, 273, 296, 296, 301, 301, 306, 306, 343, 343, 370, 370, 410, 410, 410, 410, 445, 445, 478, 478, 484, 484, 490, 490, 513, 513, 627, 627], "q = (1/2, 0, 1/2)": [91, 91, 146, 146, 150, 150, 186, 186, 196, 196, 235, 235, 268, 268, 272, 272, 294, 294, 305, 305, 309, 309, 341, 341, 368, 368, 404, 404, 422, 422, 456, 456, 460, 460, 482, 482, 495, 495, 515, 515, 627, 627], "q = (0, 0, 1/2)": [93, 93, 115, 136, 160, 164, 164, 177, 201, 212, 225, 266, 266, 266, 268, 276, 280, 282, 295, 302, 303, 324, 336, 341, 341, 391, 394, 395, 415, 417, 420, 443, 463, 472, 480, 489, 514, 520, 521, 526, 622, 640], "q = (0, 1/2, 1/2)": [93, 93, 141, 141, 150, 150, 168, 168, 206, 206, 244, 244, 268, 268, 279, 279, 285, 285, 297, 297, 302, 302, 336, 336, 371, 371, 409, 409, 416, 416, 424, 424, 454, 454, 501, 501, 505, 505, 527, 527, 632, 632]}, "dispersion_cm-1": {"(ζ, 0, 0)": {"ζ = 0": [0, 0, 0, 77, 90, 122, 126, 146, 147, 161, 186, 187, 205, 207, 233, 240, 271, 279, 282, 284, 291, 336, 339, 360, 367, 371, 382, 387, 387, 391, 406, 423, 427, 464, 487, 502, 513, 574, 583, 625, 643, 665], "ζ = 1/4*": [45, 54, 74, 88, 95, 111, 128, 133, 152, 177, 182, 183, 190, 206, 210, 261, 262, 277, 280, 284, 290, 326, 357, 358, 365, 378, 378, 379, 382, 411, 413, 424, 430, 448, 461, 497, 532, 579, 584, 613, 649, 662], "ζ = 1/2": [66, 66, 84, 84, 107, 107, 154, 154, 164, 164, 168, 168, 178, 178, 256, 256, 271, 271, 274, 274, 306, 306, 345, 345, 373, 373, 380, 380, 407, 407, 428, 428, 428, 428, 466, 466, 568, 568, 593, 593, 657, 657]}, "(0, ζ, 0)": {"ζ = 0": [0, 0, 0, 77, 95, 120, 126, 146, 147, 159, 186, 187, 207, 222, 233, 235, 279, 282, 284, 291, 323, 325, 339, 350, 360, 367, 380, 382, 387, 387, 423, 426, 427, 462, 467, 487, 513, 574, 583, 643, 644, 665], "ζ = 1/4*": [31, 32, 47, 72, 83, 113, 128, 143, 158, 161, 186, 187, 193, 210, 235, 250, 280, 281, 282, 289, 324, 331, 336, 358, 361, 366, 374, 380, 383, 386, 424, 426, 431, 459, 468, 484, 522, 559, 598, 631, 653, 664], "ζ = 1/2": [58, 58, 59, 59, 87, 87, 134, 134, 172, 172, 183, 183, 187, 187, 248, 248, 280, 280, 285, 285, 327, 327, 354, 354, 364, 364, 370, 370, 384, 384, 425, 425, 444, 444, 477, 477, 540, 540, 615, 615, 660, 660]}, "(0, 0, ζ)": {"ζ = 0": [0, 0, 0, 77, 90, 120, 145, 146, 147, 159, 186, 187, 205, 207, 233, 235, 271, 279, 282, 284, 325, 339, 350, 360, 367, 371, 381, 382, 387, 391, 423, 426, 427, 464, 487, 502, 513, 574, 583, 614, 643, 665], "ζ = 1/4*": [79, 85, 110, 115, 133, 140, 161, 176, 187, 192, 226, 228, 239, 244, 252, 263, 267, 278, 284, 292, 309, 316, 333, 352, 365, 369, 377, 396, 414, 419, 429, 436, 442, 459, 459, 492, 509, 548, 562, 580, 634, 651], "ζ = 1/2": [93, 93, 115, 136, 160, 164, 164, 177, 201, 212, 225, 266, 266, 266, 268, 276, 280, 282, 295, 302, 303, 324, 336, 341, 341, 391, 394, 395, 415, 417, 420, 443, 463, 472, 480, 489, 514, 520, 521, 526, 622, 640]}}, "density_of_states": {"bin_width_cm-1": 40, "percent_of_modes": [0, 2, 7, 7, 8, 6, 10, 9, 7, 9, 9, 8, 4, 4, 3, 3, 3]}, "mean_frequency_cm-1": 327, "mean_frequency_by_element_cm-1": {"Ca": 240, "Hf": 155, "O": 414}, "debye_temperature_of_the_mean_frequency_K": 628, "widest_gap_cm-1": 0, "zero_point_energy_meV_per_atom": 60.9, "vibrational_free_energy_meV_per_atom": {"50 K": 61, "100 K": 59, "200 K": 51, "298 K": 34, "600 K": -53, "1000 K": -226}, "vibrational_entropy_J_per_K_mol_atoms": {"50 K": 1.0, "100 K": 4.3, "200 K": 12.4, "298 K": 19.7, "600 K": 35.1, "1000 K": 47.3}, "isochoric_heat_capacity_J_per_K_mol_atoms": {"50 K": 2.4, "100 K": 7.7, "200 K": 16.0, "298 K": 19.9, "600 K": 23.5, "1000 K": 24.4}, "isochoric_specific_heat_at_298_K_J_per_g_K": 0.432, "mean_on_site_force_constant_N_per_m": {"Ca": 153, "Hf": 356, "O": 176}, "rms_displacement_along_one_axis_at_298_K_Å": {"Ca": 0.073, "Hf": 0.06, "O": 0.074}, "rms_displacement_along_one_axis_at_0_K_Å": {"Ca": 0.045, "Hf": 0.028, "O": 0.054}, "rms_displacement_by_axis_at_298_K_Å": {"Ca": {"a": 0.068, "b": 0.084, "c": 0.067}, "Hf": {"a": 0.065, "b": 0.059, "c": 0.055}, "O": {"a": 0.073, "b": 0.079, "c": 0.071}}}, "ground_state": {"method": "r²SCAN", "program": "dft", "energy_above_hull_meV_per_atom": 3, "magnetic_order": "none"}, "notes_on_the_results": {"notes": ["The optical frequencies at Γ are without the shift of the longitudinal modes, which takes none above the highest.", "The zone's boundary is listed only where a wave doubles the cell. The softest mode there has 77% of its kinetic energy on Hf, 13% on Ca and 11% on O, and moves the atoms mostly along c. Hf moves furthest.", "The spectrum has no gap wider than 6 cm⁻¹.", "The remaining notes are on the crystal's structure and ground state.", "Learned potentials relaxed some other structures of this formula and put them higher, and DFT didn't calculate them, so one may still be lower."]}, "run_times": {"this_property": ["r²SCAN single point, 63 runs: from 9 s (14 atoms, 48 k-points) to 53 s (28 atoms, 24 k-points) on 4 vCPUs (AMD EPYC), summing to 32 min.", "r²SCAN single point, 22 runs (56 atoms, 12 k-points): 17 to 27 s each on 16 vCPUs, summing to 7.8 min.", "r²SCAN DFPT permittivity and Born charges with their ground state (14 atoms, 60 k-points, further k-points of its own for the field's response): 16 s on 16 vCPUs (AMD EPYC).", "phonopy, phonon spectrum and thermal properties from given force constants (14 atoms): 2 s on 4 vCPUs (AMD EPYC).", "phonopy, phonon density of states from given force constants (14 atoms): 2 s on 4 vCPUs (AMD EPYC).", "phonopy, phonon dispersion from given force constants (14 atoms): 1 s on 4 vCPUs (AMD EPYC).", "Together these used 4.3 vCPU-hours."]}}